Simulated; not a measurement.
{"formula": "V2MoRh", "space_group": "P4/mmm", "property": "optical response and colour of a metal", "method": {"name": "r²SCAN", "program": "dft", "known_error": "In our tests on 21 metals, its reflectance near 633 nm missed the measured one by 4 percentage points in the median, but by 19 to 28 in copper, TiN and AuAl₂, and in an earlier test by 38 in VN."}, "notes": ["The spectrum is that of independent particles, without local fields or spin–orbit coupling. The free electrons' damping isn't calculated, but taken as 0.1 eV. The transitions between bands are smeared by 0.1 eV, and their lifetimes, which would smooth peaks and dips, are left out.", "A reflectance is a flat surface's at normal incidence, and the colour is that of its mirror reflection in daylight. They and ε are means over polarisations. The film is free-standing and has that mean ε, and the sunlight is AM1.5G. The sphere is far smaller than the wavelength, and a value for a range is a mean over photon energy. The dip is the lowest clear local minimum from 390 to 750 nm, and its place is only rough.", "These are the figures of the magnetic order that is given, and can change much with that order. The plasma energy and colour can be far off if the moments are false.", "The lowest plasmon is taken as the first energy at which ε₁ rises through zero with an ε₂ under 2, or under 5 if that zero is sharp. The strongest peak of energy loss can lie far higher. Over 8 eV ε₁ often grazes zero, so the plasmon can be many eV wide, and another zero could have counted. Its energy hasn't been tested against measurement."], "caution": "The crystal's structure or ground state is in some doubt; see the notes after the results.", "values": {"unscreened_plasma_energy_of_free_electrons_eV": 4.79, "least_unscreened_plasma_energy_over_polarisations_eV": 4.72, "polarisation_of_plasmon_and_onset": "none, as they are those of the mean ε", "lowest_plasmon_eV": 10.87, "interband_onset_eV": null, "reflectance_percent": {"450 nm": 59, "550 nm": 63, "633 nm": 67, "650 nm": 68}, "permittivity_at_633_nm": {"ε1": -8.5, "ε2": 37}, "dip_in_reflectance": {"wavelength_nm": 440, "reflectance_percent": 58}, "interband_ε2": {"0.5 eV": 76, "0.75 eV": 83, "1 eV": 51, "1.25 eV": 43, "1.5 eV": 57, "2 eV": 35, "3 eV": 26, "5 eV": 11}, "plasmonic_quality_−ε1/ε2_at_633_nm": 0.23, "colour_CIELAB": {"L*": 84, "a*": 2, "b*": 4, "C*": 5}, "sunlight_absorbed_by_an_opaque_piece_percent": 34, "daylight_through_a_10_nm_film_percent": 13, "width_of_hyperbolic_range_eV": 0.0, "absorption_of_a_small_sphere_in_water_um2_per_um3": {"400 to 700 nm": 9.1, "700 to 1350 nm": 2.7}, "mean_interband_ε2_from_800_to_2500_nm": 60}, "structure": {"cell": {"a": 4.287, "c": 3.03}, "sites": [["V", "2e", 0, 0.5, 0.5], ["Mo", "1a", 0, 0, 0], ["Rh", "1c", 0.5, 0.5, 0]], "relaxed_in": "r²SCAN", "starting_structure": "a calculated one from the Alexandria database"}, "ground_state": {"method": "r²SCAN", "program": "dft", "energy_above_hull_meV_per_atom": 47, "magnetic_order": "ferrimagnetic"}, "notes_on_the_results": {"notes": ["The free electrons' plasma energy is 4.79 eV (4.7 across c and 4.9 along c). The mean ε₁ first rises through zero at 1.13 eV, but with an ε₂ of 46 that is too damped to count as a plasmon. The lowest zero that is sharp, or has little loss, is the plasmon at 10.87 eV.", "Up to 8 eV, the mean ε₂ of the transitions between bands has a local peak of 59 at 1.6 eV. It is already over 1 at 0.3 eV, the lowest energy that is looked at, so no onset is given. A clear window, in which it stays under 1 just above the plasmon, is looked for only where the plasmon lies under 5 eV.", "The absorption of a small sphere of it in water has no strong, clear peak between 0.5 and 5 eV, but rises to 41 μm² per μm³ by 5 eV. The sphere's plasmon needs ε₁ near −3.5 and a small ε₂.", "From 2.44 eV to 3.20 eV, ε₁ is negative for one polarisation and positive for another, and that is the widest of several such stretches. But to count as hyperbolic it has to be larger in size than ε₂ in both, and no such range is 0.05 eV wide. Within that stretch it comes nearest at 2.76 eV, where ε is 3.3 + 26i across c and −8.8 + 24i along c.", "The remaining notes are on the crystal's structure and ground state.", "DFT often gives a metal weak moments that the real one lacks, so this one's may not be real."]}, "run_times": {"this_property": ["r²SCAN single point with independent-particle optics (4 atoms, 3,630 k-points, 1,815-point k-mesh for the optics, 70 bands, k·p interpolation between the k-points, spin-polarised): 3.0 min on 4 vCPUs (Intel Xeon)."]}}